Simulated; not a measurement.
{"formula": "La2Si3O9", "space_group": "P6_3/m", "property": "band gap under pressure", "method": {"name": "r²SCAN, from cells of slightly less and more volume with the shape and atoms relaxed, at 0 K", "program": "dft", "known_error": "In our tests of r²SCAN on nine mostly stiff crystals without moments, the gap's dE/d ln V was on average 1.0 eV from the measured one and its dE/dP 7 meV per GPa, though a soft crystal's error per GPa can be many times that."}, "notes": ["The remaining notes are on the crystal's structure and ground state.", "The gap in r²SCAN is typically 20 to 30% too narrow, by our tests."], "caution": "Some of these results are doubtful; see the notes after them.", "structure": {"cell": {"a": 6.786, "c": 10.161}, "sites": [["La", "4f", "1/3", "2/3", 0.0272], ["Si", "6h", 0.2738, 0.0398, 0.25], ["O", "6h", 0.0338, 0.7938, 0.25], ["O", "12i", 0.0419, 0.6362, 0.6175]], "relaxed_in": "r²SCAN", "starting_structure": "a calculated one from the Materials Project"}, "values": {"gap_slope_with_pressure_meV_per_GPa": null, "gap_slope_with_log_volume_eV": null, "least_direct_gap_slope_with_log_volume_eV": null, "hydrostatic_bulk_modulus_GPa": 59.8}, "ground_state": {"method": "r²SCAN", "program": "dft", "energy_above_hull_meV_per_atom": 43, "band_gap_eV": 4.9, "magnetic_order": "none"}, "notes_on_the_results": {"notes": ["With 2% less and more volume (steps of 0.02 in ln V), and the shape and atoms relaxed, the pressure changes by +1.24 and −1.15 GPa, which is a bulk modulus of 59.8 GPa. Each 1% of volume changes a by 0.32% and c by 0.36%.", "The r²SCAN gap changes by −2 meV when squeezed and by +17 meV when stretched. Those make no single slope. The squeezed side alone gives a dE/d ln V of 0.11 eV and the stretched side 0.84, and neither counts as a result.", "The least direct gap changes by −11 meV when squeezed and by +25 meV when stretched. Those make no single slope. The squeezed side alone gives a dE/d ln V of 0.55 eV and the stretched side 1.26, and neither counts as a result.", "The remaining notes are on the crystal's structure and ground state.", "Learned potentials relaxed some other structures of this formula and put them higher, and DFT didn't calculate them, so one may still be lower."]}, "run_times": {"this_property": ["r²SCAN relaxation in a fixed cell, 5 runs (28 atoms, 144 k-points): from 15 s (2 steps) to 23 s (6 steps) on 16 vCPUs (AMD EPYC), summing to 1.7 min.", "r²SCAN single point with band energies, 3 runs (28 atoms, 48 k-points, bands at 44 k-points): 10 to 15 s each on 16 vCPUs (AMD EPYC), summing to 36 s.", "Together these used 37 vCPU-minutes."]}}